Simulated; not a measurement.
{"material": "amorphous SiO₂/largely crystalline HfO₂ with an oxide layer of 50% Lu and 50% P", "family": "dipole layers between amorphous silica and largely crystalline hafnia", "design": {"dopant": "P", "codopant": "Lu", "share": 50}, "added_cations_1e14_per_cm2": {"Lu": 3.63, "P": 3.63}, "method": "Learned potentials made this structure. NEP89 quenched the two films, and PET-MAD relaxed them, and then, with every mass set to 25 u, melted the middle of the stack at 5000 K, held it at 3200 K for 4.5 ps, cooled it to 1400 K in 9 ps and then to 100 K, and relaxed it. r²SCAN at 500 eV (PAW, Γ point, dipole correction) then relaxed it for up to 12 steps, towards 0.12 eV/Å. Atoms tagged 0 stayed where the potentials put them, and those tagged 2 moved as one body. The undoped stacks' and crystalline oxides' values were calculated beforehand in the DFT code, with the same PAW files. A threshold shift is the vacuum step of a blank, which is the same stack with a layer of HfO₂, less this stack's. In trials with P alone, no chain of bonds joined the silica to the hafnia in 3 of 16 cells. The shift of such a cell is that of two separate faces with the oxide between them, and not of a bonded gate stack.", "check_against_measurements": "This method missed its check: for six elements, differences between mean shifts were 0.32 V off, where 0.25 was allowed and predicting no change gives 0.44. That supports a large change's direction, and not its size. The other quantities are unchecked. No measured shift was compared for Lu. No measured shift was compared for P.", "limits": "There is no silicon channel, gate metal or fixed charge, and the layer was put at the interface by hand. The potentials have no explicit long-range electrostatics. PET-MAD's energies favour large dipoles more than r²SCAN's do, so it probably exaggerates differences between layers. The slab's free faces can set its gap. The melt's height is fixed by an assumed volume for each oxide, which the added thickness mostly repeats.", "note": "This is one small glass. Its step scatters from glass to glass by 0.6 to 1.2 V, depending on the layer, so only the mean of many is a prediction. A state's shares are as the DFT code divides it among the atoms, and another division would give other shares.", "zero_of_the_shifts": "The blank only adds HfO₂ to HfO₂, which should shift nothing, yet its vacuum step lies 0.26 ± 0.05 V from that of the stack with no layer, for an unknown cause. So the zero of these shifts is unsure by about that much, and those from the blank were mostly more negative than the measured ones.", "threshold_shift_of_all_cells_V": {"mean": -0.295, "standard_error": 0.094, "cells": 126, "mean_from_the_stack_with_no_layer": -0.034}, "r2SCAN": {"vacuum_step_hafnia_less_silica_eV": -1.789, "slab_gap_eV": 3.74, "highest_filled_state_shares": {"O": 0.92, "Si": 0.0, "Hf": 0.0, "P": 0.01, "Lu": 0.06}, "lowest_empty_state_shares": {"O": 0.39, "Si": 0.0, "Hf": 0.61, "P": 0.0, "Lu": 0.0}, "threshold_shift_V": 1.021, "largest_force_left_eV_per_angstrom": 0.646, "dopants": {"Lu": {"effective_coordination_number": 4.93, "oxygen_bond_angstrom": 2.182, "share_of_its_oxygens_on_Si": 0.11, "share_of_its_oxygens_on_Hf": 0.37}, "P": {"effective_coordination_number": 3.89, "oxygen_bond_angstrom": 1.538, "share_of_its_oxygens_on_Si": 0.12, "share_of_its_oxygens_on_Hf": 0.25}}, "Si_O_Si_bridges": 46, "oxygens_on_one_Si": 4, "O_O_bonds": 0}, "structure_from_the_learned_potentials": {"cell_angstrom": [10.5, 10.5, 30.0], "elements": "O Si Si O O Si Si O O Si O O O O O O Si Si O O O O O Si O O O O O Si O O Si Si Si O O O O O Si O Si O O Si O Si O O O O O O Si Si Si O Si O Si O O O O O Si Si Si O O O O O Hf O O O O O Hf O Hf O Hf O O O O Hf O O O O O Hf O Hf Hf O Hf O O Hf Hf O O O O Hf O O Hf O O Hf Hf O Hf Hf O Hf Hf O O O Hf O O O O Hf O Hf O O Hf Hf O O O O O O O O O P O O O O O O Lu O Lu O Lu O O O P P Lu O P O", "tags": "100010010110110111110011000011111010011100101100100110011100101100100111222212212121221211222221122221211212112212211212111111212112211222111111111111111111111111111111", "positions_angstrom": [[8.918, 7.778, 11.03], [0.858, 0.258, 6.694], [0.683, 7.931, 6.346], [0.767, 7.976, 7.976], [7.401, 3.822, 12.742], [5.648, 7.048, 6.6], [1.409, 3.101, 6.759], [5.208, 5.356, 12.633], [6.904, 7.275, 5.548], [4.994, 1.6, 10.707], [1.123, 7.402, 12.501], [8.52, 2.298, 8.221], [5.185, 2.876, 11.651], [5.249, 0.218, 11.627], [2.857, 6.079, 8.065], [2.204, 9.971, 12.904], [0.919, 5.934, 11.786], [5.756, 3.812, 12.902], [9.882, 9.64, 9.596], [1.726, 8.934, 10.45], [10.346, 3.455, 6.5], [1.143, 9.414, 5.812], [1.277, 2.85, 10.824], [9.172, 9.344, 11.024], [4.306, 6.373, 5.944], [8.108, 4.556, 7.0], [7.948, 8.412, 7.632], [8.141, 2.042, 5.748], [7.747, 9.961, 11.463], [7.499, 2.498, 9.481], [9.873, 5.53, 11.391], [1.815, 6.025, 10.444], [5.592, 6.466, 11.501], [8.178, 8.204, 6.012], [6.219, 9.456, 11.187], [1.36, 10.481, 8.216], [1.685, 6.778, 5.818], [3.508, 1.599, 10.022], [6.204, 9.263, 9.588], [0.294, 6.679, 19.192], [8.206, 0.493, 6.302], [6.148, 6.028, 7.748], [8.371, 2.55, 12.479], [6.993, 0.261, 7.396], [1.372, 4.665, 12.718], [1.25, 8.969, 12.038], [1.627, 2.932, 8.346], [8.802, 3.104, 6.825], [10.29, 9.693, 12.15], [5.395, 8.51, 7.33], [6.852, 3.969, 9.251], [8.331, 2.294, 10.856], [4.472, 6.427, 10.301], [9.749, 0.4, 6.816], [2.838, 5.842, 6.471], [2.463, 2.829, 9.724], [8.614, 6.27, 10.666], [7.086, 6.003, 11.087], [6.639, 9.308, 8.065], [1.596, 1.596, 6.126], [0.982, 3.104, 12.391], [2.412, 4.269, 6.186], [5.734, 8.067, 11.875], [6.168, 1.561, 9.582], [9.667, 7.594, 5.822], [8.064, 9.692, 5.307], [3.177, 5.706, 9.623], [0.899, 9.18, 9.067], [7.376, 5.182, 8.317], [8.584, 5.957, 9.082], [9.957, 2.812, 12.83], [3.433, 4.121, 9.753], [4.637, 6.641, 22.882], [4.307, 8.39, 24.693], [3.158, 10.141, 24.267], [7.116, 4.891, 24.646], [6.192, 2.611, 18.833], [9.56, 8.394, 24.69], [7.158, 10.144, 22.687], [0.699, 3.249, 19.047], [0.494, 1.391, 23.16], [8.406, 8.183, 20.475], [5.751, 4.89, 23.168], [5.968, 10.18, 19.115], [3.161, 3.14, 24.264], [1.863, 4.896, 24.643], [5.428, 9.281, 14.659], [7.164, 6.635, 22.685], [9.478, 1.484, 17.092], [7.214, 9.917, 20.622], [4.634, 3.141, 22.874], [4.633, 10.144, 22.882], [9.885, 6.644, 22.877], [1.862, 1.391, 24.633], [9.559, 4.896, 24.693], [2.179, 10.174, 20.564], [0.832, 10.185, 18.977], [8.414, 6.641, 24.27], [5.749, 1.393, 23.172], [9.557, 1.387, 24.688], [8.412, 3.142, 24.275], [3.269, 8.406, 20.737], [1.909, 3.145, 22.68], [10.221, 1.423, 18.95], [2.055, 3.132, 20.553], [7.164, 3.142, 22.689], [3.47, 10.341, 18.998], [9.885, 3.145, 22.885], [0.762, 8.481, 20.988], [7.577, 2.369, 17.335], [9.879, 10.141, 22.872], [7.118, 8.391, 24.639], [9.817, 4.83, 19.542], [1.909, 10.138, 22.68], [1.913, 6.64, 22.68], [7.159, 3.301, 20.601], [4.578, 8.492, 19.014], [4.303, 1.396, 24.693], [2.011, 6.797, 20.374], [3.161, 6.64, 24.268], [4.767, 8.821, 17.035], [4.738, 1.324, 19.459], [7.118, 6.531, 20.439], [5.957, 7.039, 18.873], [0.861, 4.897, 21.043], [9.148, 8.976, 15.018], [0.5, 4.895, 23.166], [8.18, 5.778, 18.815], [1.866, 8.393, 24.637], [0.822, 0.565, 14.744], [8.56, 4.82, 21.061], [8.412, 10.14, 24.269], [7.115, 1.395, 24.648], [9.969, 8.646, 19.327], [5.939, 8.349, 21.05], [4.305, 4.887, 24.688], [0.498, 8.395, 23.162], [5.747, 8.392, 23.168], [2.488, 4.793, 17.278], [0.766, 1.452, 20.942], [3.345, 1.501, 20.92], [6.197, 1.4, 21.056], [8.879, 0.09, 19.718], [2.834, 7.378, 18.533], [0.315, 7.308, 15.975], [3.071, 4.96, 19.761], [5.329, 3.038, 14.211], [4.804, 8.245, 15.581], [9.35, 8.66, 17.46], [5.95, 4.84, 20.973], [3.326, 7.91, 15.235], [5.545, 6.911, 15.636], [1.983, 2.036, 13.121], [8.704, 2.906, 19.272], [2.205, 6.813, 16.586], [7.047, 1.039, 15.981], [5.648, 0.935, 14.396], [3.414, 0.758, 14.66], [6.738, 5.879, 17.053], [3.418, 2.877, 18.724], [7.557, 4.016, 16.508], [4.911, 4.79, 17.9], [9.4, 7.901, 16.079], [2.102, 0.689, 13.956], [9.145, 0.533, 15.083], [8.356, 6.836, 16.069], [3.539, 4.41, 18.309], [7.918, 1.332, 13.454]]}, "structure_after_r2SCAN": {"cell_angstrom": [10.5, 10.5, 30.0], "elements": "O Si Si O O Si Si O O Si O O O O O O Si Si O O O O O Si O O O O O Si O O Si Si Si O O O O O Si O Si O O Si O Si O O O O O O Si Si Si O Si O Si O O O O O Si Si Si O O O O O Hf O O O O O Hf O Hf O Hf O O O O Hf O O O O O Hf O Hf Hf O Hf O O Hf Hf O O O O Hf O O Hf O O Hf Hf O Hf Hf O Hf Hf O O O Hf O O O O Hf O Hf O O Hf Hf O O O O O O O O O P O O O O O O Lu O Lu O Lu O O O P P Lu O P O", "tags": "100010010110110111110011000011111010011100101100100110011100101100100111222212212121221211222221122221211212112212211212111111212112211222111111111111111111111111111111", "positions_angstrom": [[8.974, 7.787, 11.001], [0.858, 0.258, 6.694], [0.683, 7.931, 6.346], [0.767, 7.976, 7.976], [7.435, 3.906, 12.688], [5.648, 7.048, 6.6], [1.409, 3.101, 6.759], [5.206, 5.402, 12.583], [6.904, 7.275, 5.548], [5.007, 1.623, 10.711], [1.106, 7.413, 12.496], [8.52, 2.298, 8.221], [5.225, 2.869, 11.694], [5.256, 0.247, 11.621], [2.857, 6.079, 8.065], [2.244, 9.978, 12.857], [0.897, 5.945, 11.781], [5.79, 3.898, 12.879], [9.886, 9.661, 9.584], [1.73, 8.929, 10.441], [10.346, 3.455, 6.5], [1.143, 9.414, 5.812], [1.258, 2.86, 10.809], [9.184, 9.357, 11.01], [4.306, 6.373, 5.944], [8.108, 4.556, 7.0], [7.948, 8.412, 7.632], [8.141, 2.042, 5.748], [7.756, 9.957, 11.458], [7.512, 2.512, 9.476], [9.851, 5.529, 11.4], [1.78, 6.037, 10.43], [5.573, 6.518, 11.459], [8.178, 8.204, 6.012], [6.219, 9.481, 11.187], [1.36, 10.481, 8.216], [1.685, 6.778, 5.818], [3.523, 1.634, 10.03], [6.212, 9.281, 9.588], [0.516, 6.827, 18.957], [8.206, 0.493, 6.302], [6.148, 6.028, 7.748], [8.395, 2.627, 12.431], [6.993, 0.261, 7.396], [1.372, 4.672, 12.702], [1.256, 8.976, 12.024], [1.627, 2.932, 8.346], [8.802, 3.104, 6.825], [10.305, 9.727, 12.131], [5.395, 8.51, 7.33], [6.852, 3.969, 9.251], [8.386, 2.348, 10.825], [4.441, 6.478, 10.274], [9.749, 0.4, 6.816], [2.838, 5.842, 6.471], [2.46, 2.847, 9.724], [8.616, 6.289, 10.651], [7.066, 6.075, 11.025], [6.639, 9.308, 8.065], [1.596, 1.596, 6.126], [0.999, 3.111, 12.379], [2.412, 4.269, 6.186], [5.713, 8.102, 11.864], [6.19, 1.572, 9.6], [9.667, 7.594, 5.822], [8.064, 9.692, 5.307], [3.152, 5.728, 9.626], [0.899, 9.18, 9.067], [7.376, 5.182, 8.317], [8.598, 5.947, 9.071], [9.979, 2.797, 12.852], [3.422, 4.144, 9.778], [4.94, 6.804, 22.557], [4.61, 8.554, 24.368], [3.461, 10.304, 23.942], [7.418, 5.054, 24.322], [6.451, 2.825, 18.544], [9.863, 8.557, 24.365], [7.461, 10.308, 22.362], [0.981, 3.39, 18.72], [0.797, 1.554, 22.835], [8.674, 8.346, 20.174], [6.054, 5.054, 22.843], [6.232, 10.322, 18.746], [3.464, 3.304, 23.939], [2.166, 5.06, 24.318], [5.676, 9.456, 14.41], [7.467, 6.798, 22.36], [9.689, 1.575, 16.811], [7.47, 10.081, 20.282], [4.937, 3.304, 22.549], [4.936, 10.307, 22.557], [10.188, 6.808, 22.552], [2.165, 1.554, 24.308], [9.862, 5.06, 24.368], [2.467, 10.326, 20.227], [1.105, 10.328, 18.648], [8.717, 6.805, 23.945], [6.052, 1.556, 22.847], [9.86, 1.55, 24.363], [8.715, 3.305, 23.95], [3.58, 8.586, 20.434], [2.212, 3.308, 22.356], [10.497, 1.558, 18.632], [2.352, 3.29, 20.214], [7.467, 3.305, 22.364], [3.748, 10.489, 18.631], [10.188, 3.308, 22.56], [1.06, 8.657, 20.677], [7.834, 2.511, 17.077], [10.181, 10.304, 22.547], [7.421, 8.554, 24.314], [10.109, 4.965, 19.247], [2.212, 10.302, 22.355], [2.216, 6.804, 22.355], [7.444, 3.487, 20.286], [4.818, 8.632, 18.673], [4.606, 1.559, 24.368], [2.276, 6.943, 20.082], [3.464, 6.803, 23.943], [4.631, 8.574, 16.58], [5.019, 1.492, 19.107], [7.379, 6.718, 20.109], [6.286, 7.274, 18.508], [1.166, 5.03, 20.727], [9.32, 8.955, 14.775], [0.802, 5.058, 22.841], [8.405, 5.844, 18.534], [2.168, 8.556, 24.312], [0.918, 0.549, 14.725], [8.87, 4.972, 20.774], [8.715, 10.304, 23.944], [7.418, 1.559, 24.323], [10.242, 8.799, 19.041], [6.217, 8.512, 20.728], [4.608, 5.05, 24.362], [0.801, 8.558, 22.837], [6.05, 8.556, 22.843], [2.776, 5.051, 16.987], [1.061, 1.608, 20.616], [3.64, 1.652, 20.566], [6.472, 1.55, 20.718], [9.161, 0.236, 19.422], [3.079, 7.501, 18.327], [0.796, 7.711, 15.754], [3.38, 5.12, 19.467], [5.383, 3.197, 14.234], [5.134, 8.214, 15.098], [9.543, 8.69, 17.205], [6.238, 5.028, 20.662], [3.835, 7.644, 14.519], [6.198, 7.132, 15.22], [2.017, 2.044, 13.083], [8.985, 3.033, 18.984], [2.715, 7.118, 16.263], [7.163, 1.112, 15.877], [5.745, 1.094, 14.276], [3.501, 0.77, 14.566], [7.138, 5.982, 16.724], [3.714, 3.072, 18.368], [7.843, 4.093, 16.138], [5.202, 5.025, 17.568], [9.784, 7.957, 15.83], [2.165, 0.696, 13.901], [9.228, 0.529, 14.889], [9.017, 6.676, 15.828], [3.836, 4.62, 17.989], [7.887, 1.393, 13.348]]}, "run_times": ["melt and quench of 2 cells with the learned potential PET-MAD, 64 runs (168 atoms): 2,691 to 5,800 s each on 4 vCPUs (AMD EPYC, Intel Xeon).", "r²SCAN relaxation, 128 runs (168 atoms): 142 to 1,393 s each on 16 vCPUs (AMD EPYC, Intel Xeon).", "HSE06 single point, 4 runs (168 atoms): 432 to 876 s each on 16 vCPUs (AMD EPYC, Intel Xeon)."]}